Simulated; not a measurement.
{"formula": "CdBeTe2", "space_group": "Pna2_1", "property": "refractive index and optical absorption", "method": {"name": "r²SCAN with spin–orbit coupling, by independent particles, with the shift that would give HSE06's gap without the coupling, and without excitons, local fields or phonons", "program": "dft", "known_error": "In our tests it missed 15 measured gaps of compounds of Tl, Pb or Bi by 0.4 eV on average, mostly too low, and eight refractive indices were 4% too high."}, "notes": ["Each transition is smeared by 0.1 eV, which limits how well an onset is placed.", "The onsets share the error of HSE06's gap. In our tests on 150 semiconductors to which it gave 1 to 4 eV, HSE06 missed the measured gap by 0.3 eV on average, and was up to about 1 eV too narrow in ionic ones.", "The remaining notes are on the crystal's structure and ground state.", "The gap in r²SCAN+rVV10 is typically 20 to 30% too narrow, by our tests.", "With spin–orbit coupling a gap in r²SCAN+rVV10 is usually too narrow, so it needn't be nearer the real one than the gap without."], "structure": {"cell": {"a": 7.326, "b": 8.611, "c": 7.044}, "sites": [["Cd", "4a", 0.0871, 0.1232, 0], ["Be", "4a", 0.0735, 0.6261, 0.0023], ["Te", "4a", 0.0592, 0.6021, 0.6542], ["Te", "4a", 0.1062, 0.1479, 0.602]], "relaxed_in": "r²SCAN+rVV10", "starting_structure": "a calculated one from the Alexandria database"}, "values": {"refractive_index_at_long_wavelengths": 2.66, "electronic_permittivity": 7.08, "refractive_index_at_589_nm": 2.89, "refractive_index_at_589_nm_by_polarisation": {"along a": 2.84, "along b": 2.92, "along c": 2.92}, "birefringence_at_long_wavelengths": 0.054, "birefringence_at_589_nm": 0.078, "abbe_number": null, "onset_of_direct_absorption_at_1_per_μm_eV": 2.67, "onset_above_band_gap_eV": 0.23, "onset_of_direct_absorption_at_10_per_μm_eV": 3.39, "direct_absorption_at_589_nm_per_μm": 0, "efficiency_of_an_ideal_solar_cell_0.5_μm_thick_by_direct_absorption_percent": 9.5}, "ground_state": {"method": "r²SCAN+rVV10", "program": "dft", "energy_above_hull_meV_per_atom": 18, "magnetic_order": "none"}, "notes_on_the_results": {"notes": ["Every transition is moved up by 0.39 eV, which without the coupling would make the least direct gap 2.73 eV, as in HSE06. The coupling narrows r²SCAN's least direct gap by 0.29 eV, to 2.05 eV, which the shift makes 2.44 eV. It narrows r²SCAN's band gap by 0.29 eV, and the same change turns the 2.73 eV in HSE06 into 2.44 eV.", "The polarisations' onsets lie close together: their spread, from where one reaches 1 per μm to where all do, is 0.03 eV.", "Up to 9 eV, the mean ε₂, smoothed, has a peak of 13 at 5.6 eV.", "The mean index rises by 0.2330 from 656 to 486 nm, for an Abbe number of 8.1, which doesn't count, since the crystal absorbs at or near those wavelengths.", "Sunlight (AM1.5G) offers 6.9 mA/cm² above the band gap of 2.44 eV, of which a film 500 nm thick on a mirror, with no reflection at its front, absorbs 4.8. With only the radiative loss of a perfect absorber with that gap, a film's efficiency would be 9.5%.", "Without the coupling, by the same functional and shift, absorption would reach 1 per μm at 2.91 eV, which is 0.18 eV above its band gap of 2.73 eV; the index at 589 nm would be 2.88; a film's efficiency would be 6.0%."]}, "run_times": {"this_property": ["r²SCAN single point, 2 runs (16 atoms): 17 s (24 k-points) and 41 s (96 k-points) on 4 vCPUs (AMD EPYC).", "r²SCAN single point with band energies (16 atoms, 24 k-points, bands at 54 k-points): 22 s on 16 vCPUs (AMD EPYC).", "r²SCAN single point with band energies (16 atoms, 24 k-points, bands at 12 k-points): 27 s on 4 vCPUs (AMD EPYC).", "HSE06 single point with band energies (16 atoms, 24 k-points, bands at 4 k-points): 49 s on 16 vCPUs (AMD EPYC).", "r²SCAN+SOC single point with band energies (16 atoms, 24 k-points, with a search for the band edges over many further k-points): 37 s on 16 vCPUs (AMD EPYC).", "r²SCAN+SOC single point with independent-particle optics (16 atoms, 36 k-points, 972-point k-mesh for the optics, 160 empty bands): 36 min on 32 vCPUs (AMD EPYC).", "r²SCAN single point with independent-particle optics (16 atoms, 36 k-points, 972-point k-mesh for the optics, 80 empty bands): 4.5 min on 16 vCPUs (AMD EPYC).", "r²SCAN single point with independent-particle optics (16 atoms, 36 k-points, 80 empty bands): 12 min on 4 vCPUs (AMD EPYC).", "Together these used 22 vCPU-hours."]}}